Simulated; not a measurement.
{"formula": "TiIr", "space_group": "P4/mmm", "property": "phonon-limited electrical resistivity", "method": {"name": "An attempt at harmonic phonons and their coupling to the electrons by linear response in r²SCAN, without spin–orbit coupling", "program": "dft", "known_error": "In our tests, several metals that have been made had an imaginary phonon in PBEsol, and of the 48 that didn't, three had one in r²SCAN."}, "notes": ["The remaining notes are on the crystal's structure and ground state.", "A real form can lie above another if it is made at high pressure or temperature. DFT can also misrank two forms, as r²SCAN puts rutile above anatase, and hcp Co above bcc."], "structure": {"cell": {"a": 2.925, "c": 3.475}, "sites": [["Ti", "1a", 0, 0, 0], ["Ir", "1d", 0.5, 0.5, 0.5]], "relaxed_in": "r²SCAN", "starting_structure": "a measured one from the Crystallography Open Database"}, "values": {"resistivity_300K_microohm_cm": null}, "ground_state": {"method": "r²SCAN", "program": "dft", "energy_above_hull_meV_per_atom": 24, "magnetic_order": "none"}, "notes_on_the_results": {"notes": ["No value is given. In r²SCAN it has an imaginary harmonic phonon, of 12.8i meV at q = (0.17, 0.17, 0.5) in the reciprocal axes of the cell that is given. The crystal may distort, or be held by its atoms' own motion, or the functional may be wrong. In that phonon, Ti has 63% of the atoms' mean square displacement and Ir 37%. That displacement is 63% in the plane of a and b and 37% along c. Of the mean square motion between Ti and its nearest neighbours (Ti and Ir), 22% is along the bonds and the rest across them. Spin–orbit coupling is left out, which may matter with Ir.", "The remaining notes are on the crystal's structure and ground state.", "The crystal lies 24 meV per atom above another structure of this formula, one from OQMD in space group Cmmm."]}, "run_times": {"this_property": ["r²SCAN single point (2 atoms, 288 k-points): 5 s on 4 vCPUs (Intel Xeon).", "r²SCAN relaxation, 2 runs (2 atoms, 4 steps): 9 s (2,880 k-points) and 16 s (6,656 k-points) on 4 vCPUs (AMD EPYC).", "r²SCAN DFPT electron–phonon coupling with its ground state, Boltzmann resistivity and Eliashberg equations, stopped early after an imaginary phonon (2 atoms, 1,458 k-points, 54-point q-mesh): 41 s on 16 vCPUs (AMD EPYC).", "Together these used 13 vCPU-minutes."]}}